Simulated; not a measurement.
{"material": "amorphous SiO₂/largely crystalline HfO₂ with an oxide layer of B, at 10.9×10¹⁴ cations/cm²", "family": "thinner and thicker dipole layers between amorphous silica and largely crystalline hafnia", "design": {"dopant": "B", "codopant": null, "share": 50, "cations": 12}, "added_cations_1e14_per_cm2": {"B": 10.88}, "method": "Learned potentials made this structure. NEP89 quenched the two films, and PET-MAD relaxed them, and then, with every mass set to 25 u, melted the middle of the stack at 5000 K, held it at 3200 K for 4.5 ps, cooled it to 1400 K in 9 ps and then to 100 K, and relaxed it. r²SCAN at 500 eV (PAW, Γ point, dipole correction) then relaxed it for up to 12 steps, towards 0.12 eV/Å. Atoms tagged 0 stayed where the potentials put them, and those tagged 2 moved as one body. The undoped stacks' and crystalline oxides' values were calculated beforehand in the DFT code, with the same PAW files. A threshold shift is the vacuum step of a blank, which is the same stack with a layer of HfO₂, less this stack's. The blank's layer has as many cations as this one. What HSE06 adds to the blank is taken from a blank with eight. No cell was tested for whether bonds still join the silica to the hafnia.", "check_against_measurements": "At this dose the method failed its check. With La, Al and Y, mean shifts from the blank were 0.37 V off, where predicting no shift gives 0.29, though the three came out in the measured order. From the stack with no layer, which wasn't the check's zero, they were 0.20 V off. The measured values were interpolated or scaled from other doses, and the other elements and quantities are unchecked at this one. No measured shift was compared for B.", "limits": "There is no silicon channel, gate metal or fixed charge, and the layer was put at the interface by hand. The potentials have no explicit long-range electrostatics. PET-MAD's energies favour large dipoles more than r²SCAN's do, so it probably exaggerates differences between layers. The slab's free faces can set its gap. The melt's height is fixed by an assumed volume for each oxide, which the added thickness mostly repeats.", "note": "This is one small glass. Its step scatters from glass to glass by 0.6 to 1.2 V, depending on the layer, so only the mean of many is a prediction. A state's shares are as the DFT code divides it among the atoms, and another division would give other shares.", "zero_of_the_shifts": "The blank only adds HfO₂ to HfO₂, which should shift nothing, yet its vacuum step lies 0.41 ± 0.05 V from that of the stack with no layer, for an unknown cause. So the zero of these shifts is unsure by about that much, and those from the blank were mostly more negative than the measured ones. This layer's mean shift is negative from the blank and positive from the stack with no layer, so the calculation doesn't show which way it moves a threshold.", "threshold_shift_of_all_cells_V": {"mean": -0.184, "standard_error": 0.105, "cells": 127, "mean_from_the_stack_with_no_layer": 0.22}, "r2SCAN": {"vacuum_step_hafnia_less_silica_eV": -0.572, "slab_gap_eV": 4.402, "highest_filled_state_shares": {"O": 0.94, "Si": 0.0, "Hf": 0.04, "B": 0.02}, "lowest_empty_state_shares": {"O": 0.42, "Si": 0.01, "Hf": 0.55, "B": 0.03}, "threshold_shift_V": -1.75, "largest_force_left_eV_per_angstrom": 0.102, "dopants": {"B": {"effective_coordination_number": 2.93, "oxygen_bond_angstrom": 1.366, "share_of_its_oxygens_on_Si": 0.07, "share_of_its_oxygens_on_Hf": 0.68}}, "Si_O_Si_bridges": 47, "oxygens_on_one_Si": 2, "O_O_bonds": 0}, "structure_from_the_learned_potentials": {"cell_angstrom": [10.5, 10.5, 30.0], "elements": "O O O O O Si Si O Si Si Si Si O O O O O O Si O O O Si O Si Si O Si Si O O O O O O Si O O O O Si O O O O Si Si Si O O O Si Si Si O O O O O O O Si O O O Si O O Si Si O O Hf Hf O Hf Hf O Hf O O O O O Hf O O O O Hf O O Hf Hf Hf Hf Hf O Hf O O Hf Hf O O O O O O O O Hf O O Hf O Hf O O O O O Hf O O Hf O O O O O Hf O O O O Hf O Hf O O O Hf O B B O B O O O B O O O B B B O B O O O O O O B B B B O O O O", "tags": "111000101010110100111100010011000101110011101011010100111101110001110000212121122211121111122121111122212111222222222221211111122122211121121222111111111111111111111111111111", "positions_angstrom": [[7.35, 0.706, 9.962], [1.211, 7.855, 9.853], [9.424, 8.986, 13.157], [3.056, 2.138, 5.422], [9.836, 2.84, 7.715], [6.588, 8.017, 8.672], [9.378, 6.04, 12.333], [6.633, 6.939, 7.468], [2.758, 8.23, 9.466], [5.746, 5.693, 6.98], [5.71, 3.675, 11.394], [9.728, 3.36, 6.16], [9.339, 9.646, 10.576], [3.462, 1.722, 13.345], [7.892, 8.933, 8.517], [2.67, 0.441, 11.224], [4.562, 0.267, 6.589], [6.863, 2.815, 7.655], [6.551, 6.706, 11.608], [1.75, 2.789, 11.728], [6.822, 2.649, 11.961], [8.004, 0.466, 12.445], [1.737, 2.535, 6.256], [1.404, 1.349, 7.332], [3.181, 6.99, 6.835], [0.708, 6.315, 10.076], [0.522, 5.616, 8.664], [4.098, 9.515, 7.456], [9.391, 10.2, 12.096], [3.807, 9.487, 13.1], [2.936, 9.624, 8.608], [5.341, 8.984, 8.345], [10.031, 4.957, 6.286], [0.207, 0.644, 12.22], [1.696, 6.51, 6.434], [1.298, 1.323, 11.224], [3.635, 8.205, 10.813], [2.833, 7.027, 13.063], [3.284, 7.019, 8.47], [5.412, 4.876, 8.341], [3.847, 0.436, 12.371], [0.603, 1.572, 9.803], [6.578, 7.443, 10.175], [1.871, 3.975, 7.024], [4.312, 3.826, 12.169], [6.883, 3.196, 6.06], [1.804, 5.841, 12.733], [2.95, 3.181, 12.744], [3.531, 8.483, 6.333], [2.245, 4.462, 13.505], [0.426, 2.668, 5.3], [3.921, 8.024, 12.4], [5.512, 3.273, 8.455], [0.095, 1.511, 8.287], [9.743, 6.11, 10.769], [6.333, 5.14, 11.292], [1.763, 5.617, 11.112], [4.288, 2.959, 18.113], [6.562, 4.777, 5.931], [5.339, 0.542, 11.734], [0.831, 9.878, 16.856], [8.486, 10.199, 9.302], [9.449, 0.382, 8.19], [4.343, 6.039, 6.255], [8.344, 2.953, 5.452], [6.854, 1.086, 11.493], [5.366, 2.932, 9.993], [5.396, 7.358, 12.528], [0.892, 5.282, 7.126], [4.426, 1.811, 6.213], [4.299, 2.592, 7.636], [5.72, 2.302, 5.365], [7.418, 1.803, 24.27], [0.451, 3.342, 20.064], [2.165, 0.659, 24.689], [0.515, 7.943, 20.684], [3.918, 1.809, 24.27], [5.601, 9.549, 21.047], [9.118, 0.036, 19.386], [2.162, 5.913, 24.697], [0.415, 3.062, 22.691], [9.165, 8.352, 24.639], [6.989, 4.121, 18.883], [1.896, 5.994, 16.259], [5.944, 0.306, 19.373], [5.67, 0.659, 24.693], [5.679, 2.936, 16.16], [4.223, 9.862, 18.886], [5.074, 4.998, 17.211], [7.303, 3.171, 20.509], [0.133, 1.399, 19.412], [0.413, 5.588, 22.883], [3.913, 7.063, 24.267], [3.951, 8.342, 20.455], [9.166, 9.72, 23.161], [4.124, 8.599, 17.256], [7.525, 7.911, 20.569], [5.664, 4.375, 21.052], [0.444, 1.588, 17.278], [9.287, 6.964, 20.681], [9.163, 5.911, 24.7], [0.415, 1.806, 24.27], [5.667, 9.724, 23.164], [7.279, 6.829, 18.66], [5.665, 5.915, 24.697], [1.208, 5.182, 19.16], [7.958, 6.783, 12.443], [0.024, 3.42, 17.954], [7.418, 0.338, 22.872], [5.665, 3.101, 24.644], [9.166, 3.097, 24.653], [2.164, 9.726, 23.161], [2.162, 8.354, 24.633], [0.414, 8.314, 22.68], [7.416, 7.06, 24.269], [0.414, 0.341, 22.875], [9.165, 4.47, 23.178], [7.425, 3.06, 22.691], [5.662, 8.355, 24.639], [0.668, 7.851, 15.59], [3.916, 8.315, 22.681], [5.393, 1.904, 20.45], [0.368, 5.294, 17.274], [2.053, 4.282, 21.102], [2.172, 9.295, 21.044], [5.62, 5.627, 19.102], [4.433, 7.3, 18.618], [7.42, 8.31, 22.683], [3.914, 5.587, 22.884], [5.828, 8.624, 16.266], [3.919, 0.341, 22.877], [5.665, 4.475, 23.175], [2.167, 3.1, 24.645], [7.444, 9.375, 19.131], [9.219, 3.888, 20.853], [2.414, 1.843, 17.074], [0.414, 7.062, 24.267], [3.643, 5.055, 19.63], [3.952, 3.259, 20.592], [9.164, 0.654, 24.691], [9.263, 9.497, 21.088], [7.417, 5.587, 22.883], [2.162, 4.473, 23.174], [3.917, 3.063, 22.688], [1.083, 9.071, 18.027], [9.489, 4.488, 14.336], [9.892, 4.558, 15.502], [0.181, 9.064, 15.889], [0.279, 6.348, 13.128], [8.964, 0.752, 17.428], [0.043, 9.001, 18.907], [2.341, 5.463, 20.059], [7.472, 8.686, 14.542], [9.917, 1.747, 15.588], [7.521, 1.615, 15.677], [5.024, 3.682, 17.104], [6.399, 1.807, 16.481], [8.742, 1.318, 16.166], [7.789, 7.244, 16.331], [8.128, 6.837, 17.595], [7.782, 1.335, 19.985], [2.499, 2.38, 19.413], [2.181, 8.403, 18.208], [9.066, 4.548, 13.117], [2.257, 6.77, 20.611], [3.045, 8.027, 15.688], [6.983, 8.198, 15.758], [1.946, 7.29, 15.841], [8.765, 9.007, 14.362], [3.059, 2.357, 18.135], [9.423, 6.444, 17.75], [6.105, 0.994, 17.507], [5.72, 7.008, 20.718], [9.488, 9.478, 15.441]]}, "structure_after_r2SCAN": {"cell_angstrom": [10.5, 10.5, 30.0], "elements": "O O O O O Si Si O Si Si Si Si O O O O O O Si O O O Si O Si Si O Si Si O O O O O O Si O O O O Si O O O O Si Si Si O O O Si Si Si O O O O O O O Si O O O Si O O Si Si O O Hf Hf O Hf Hf O Hf O O O O O Hf O O O O Hf O O Hf Hf Hf Hf Hf O Hf O O Hf Hf O O O O O O O O Hf O O Hf O Hf O O O O O Hf O O Hf O O O O O Hf O O O O Hf O Hf O O O Hf O B B O B O O O B O O O B B B O B O O O O O O B B B B O O O O", "tags": "111000101010110100111100010011000101110011101011010100111101110001110000212121122211121111122121111122212111222222222221211111122122211121121222111111111111111111111111111111", "positions_angstrom": [[7.37, 0.686, 9.972], [1.216, 7.833, 9.866], [9.715, 9.088, 13.178], [3.056, 2.138, 5.422], [9.836, 2.84, 7.715], [6.588, 8.017, 8.672], [9.454, 6.087, 12.433], [6.633, 6.939, 7.468], [2.759, 8.227, 9.475], [5.746, 5.693, 6.98], [5.798, 3.688, 11.41], [9.728, 3.36, 6.16], [9.394, 9.667, 10.582], [3.482, 1.742, 13.331], [7.892, 8.933, 8.517], [2.657, 0.443, 11.233], [4.562, 0.267, 6.589], [6.863, 2.815, 7.655], [6.637, 6.727, 11.618], [1.867, 2.849, 11.651], [6.892, 2.627, 11.952], [8.0, 0.376, 12.452], [1.737, 2.535, 6.256], [1.404, 1.349, 7.332], [3.181, 6.99, 6.835], [0.739, 6.278, 10.102], [0.522, 5.616, 8.664], [4.098, 9.515, 7.456], [9.455, 10.248, 12.1], [3.839, 9.501, 13.089], [2.936, 9.624, 8.608], [5.341, 8.984, 8.345], [10.031, 4.957, 6.286], [0.174, 0.822, 12.184], [1.696, 6.51, 6.434], [1.33, 1.396, 11.204], [3.655, 8.208, 10.81], [2.95, 7.017, 13.083], [3.284, 7.019, 8.47], [5.412, 4.876, 8.341], [3.853, 0.45, 12.364], [0.632, 1.623, 9.782], [6.608, 7.422, 10.162], [1.871, 3.975, 7.024], [4.406, 3.848, 12.197], [6.883, 3.196, 6.06], [1.888, 5.869, 12.74], [3.021, 3.213, 12.729], [3.531, 8.483, 6.333], [2.297, 4.473, 13.497], [0.426, 2.668, 5.3], [3.99, 8.039, 12.394], [5.512, 3.273, 8.455], [0.095, 1.511, 8.287], [9.813, 5.995, 10.856], [6.46, 5.142, 11.349], [1.849, 5.636, 11.115], [4.878, 3.02, 18.285], [6.562, 4.777, 5.931], [5.343, 0.565, 11.719], [1.379, 9.898, 16.99], [8.508, 10.184, 9.314], [9.449, 0.382, 8.19], [4.343, 6.039, 6.255], [8.344, 2.953, 5.452], [6.879, 1.056, 11.506], [5.412, 2.968, 10.003], [5.48, 7.412, 12.506], [0.892, 5.282, 7.126], [4.426, 1.811, 6.213], [4.299, 2.592, 7.636], [5.72, 2.302, 5.365], [8.023, 1.832, 24.5], [1.049, 3.392, 20.243], [2.77, 0.688, 24.919], [1.118, 8.007, 20.902], [4.522, 1.838, 24.499], [6.212, 9.574, 21.264], [9.7, 0.069, 19.587], [2.767, 5.942, 24.927], [1.019, 3.091, 22.92], [9.77, 8.381, 24.868], [7.605, 4.137, 19.11], [2.321, 6.003, 16.299], [6.508, 0.317, 19.57], [6.274, 0.688, 24.922], [6.325, 2.976, 16.368], [4.784, 9.83, 19.094], [5.722, 5.045, 17.42], [7.908, 3.185, 20.734], [0.701, 1.464, 19.587], [1.017, 5.617, 23.112], [4.517, 7.092, 24.497], [4.567, 8.353, 20.696], [9.77, 9.749, 23.39], [4.679, 8.549, 17.465], [8.125, 7.957, 20.803], [6.262, 4.383, 21.272], [1.012, 1.643, 17.471], [9.895, 7.021, 20.908], [9.767, 5.94, 24.93], [1.019, 1.834, 24.5], [6.271, 9.753, 23.394], [7.902, 6.852, 18.894], [6.269, 5.944, 24.926], [1.829, 5.215, 19.326], [8.051, 6.883, 12.432], [0.576, 3.479, 18.121], [8.022, 0.366, 23.102], [6.269, 3.13, 24.874], [9.77, 3.126, 24.882], [2.769, 9.755, 23.39], [2.766, 8.383, 24.863], [1.019, 8.343, 22.91], [8.02, 7.089, 24.499], [1.019, 0.37, 23.104], [9.769, 4.499, 23.407], [8.029, 3.089, 22.921], [6.266, 8.384, 24.869], [1.388, 7.999, 15.513], [4.52, 8.344, 22.91], [5.952, 1.915, 20.641], [0.917, 5.356, 17.482], [2.63, 4.331, 21.311], [2.788, 9.322, 21.257], [6.233, 5.643, 19.329], [5.012, 7.298, 18.856], [8.024, 8.338, 22.912], [4.518, 5.616, 23.114], [6.426, 8.688, 16.565], [4.523, 0.37, 23.106], [6.27, 4.504, 23.404], [2.771, 3.129, 24.874], [8.04, 9.396, 19.34], [9.826, 3.908, 21.064], [2.982, 1.922, 17.256], [1.018, 7.091, 24.496], [4.252, 5.078, 19.864], [4.542, 3.284, 20.83], [9.768, 0.683, 24.92], [9.866, 9.549, 21.301], [8.021, 5.616, 23.113], [2.767, 4.502, 23.403], [4.521, 3.092, 22.917], [1.634, 9.066, 18.143], [9.663, 4.693, 14.611], [10.187, 4.754, 15.73], [0.819, 9.135, 15.925], [0.391, 6.43, 13.142], [9.55, 0.736, 17.611], [0.684, 9.101, 19.116], [2.941, 5.492, 20.264], [8.001, 8.753, 14.786], [10.473, 1.798, 15.79], [8.081, 1.54, 15.855], [5.656, 3.725, 17.304], [6.979, 1.801, 16.677], [9.314, 1.308, 16.358], [8.424, 7.36, 16.585], [8.761, 6.944, 17.846], [8.343, 1.352, 20.171], [3.091, 2.452, 19.596], [2.686, 8.302, 18.234], [9.12, 4.74, 13.428], [2.849, 6.806, 20.802], [3.762, 7.865, 15.814], [7.572, 8.282, 16.029], [2.558, 7.29, 15.883], [9.267, 9.088, 14.482], [3.647, 2.429, 18.316], [10.088, 6.627, 17.99], [6.647, 1.005, 17.704], [6.332, 7.025, 20.95], [10.12, 9.539, 15.459]]}, "run_times": ["melt and quench of 2 cells with the learned potential PET-MAD, 64 runs (174 atoms): 2,327 to 4,877 s each on 4 vCPUs (AMD EPYC, Intel Xeon).", "r²SCAN relaxation, 128 runs (174 atoms): 106 to 581 s each on 16 vCPUs (AMD EPYC, Intel Xeon).", "HSE06 single point, 4 runs (174 atoms): 406 to 969 s each on 16 vCPUs (AMD EPYC, Intel Xeon)."]}